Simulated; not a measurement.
{"defect": "interstitial H", "place": "6.3 Å into the orthorhombic HfO₂ from interface 2, orthorhombic HfO₂(100) over amorphous Al₂O₃", "stack": "orthorhombic HfO₂(100) on amorphous Al₂O₃", "series": ["interstitial H beside site 60 in a stack of orthorhombic Hf₀.₅Zr₀.₅O₂(100) on amorphous Al₂O₃, and in stacks of the same bonding, by the share of Zr among Hf and Zr", "interstitial H in a stack of orthorhombic HfO₂(100) on amorphous Al₂O₃, by its depth at interface 1, orthorhombic HfO₂(100) under amorphous Al₂O₃"], "model": "The clean cell has 285 atoms and is 11.3 × 11.3 Å in the plane. It repeats 13 Å of orthorhombic HfO₂ and 11 Å of amorphous Al₂O₃, with no vacuum. The periodic stack has 13 Å of orthorhombic HfO₂(100), at its own lattice, and 11 Å of amorphous Al₂O₃, with two abrupt interfaces and no hydrogen. The crystal's longest axis is normal to the interfaces, so it is polarised along them, and not across them. The glass was melted and quenched between the crystal's faces, with springs to keep the crystal whole, on the learned potential NEP89, and then annealed on the learned potential PET-MAD, while a restraint kept the layers from polarising along the normal. This one was chosen from 8 that r²SCAN relaxed, by their energies, gaps, built-in fields and odd coordinations. r²SCAN aged it by keeping whichever of 280 local disturbances lowered it, and relaxed its atoms and its period. It is one model of many possible local structures.", "method": "Plane-wave PAW DFT in our DFT code, with waves that fade out about a cutoff of 510 eV and end at 561, the one k-point (¼, ¼, ¼) and 0.01 eV of Gaussian smearing. The meta-GGA r²SCAN and the screened hybrid HSE06 each relaxed all the atoms, at a fixed lattice. The learned potential PET-MAD, which knows no charge, relaxed 74 starts near this site and proposed 32 forms. Rough neutral single points, and then the relaxed states' orbitals, suggested which charges could be stable with the Fermi level between about 0.0 and 6.0 eV on HSE06's scale below. No charge past ±4 was tried, nor past ±2 in a cell that differs from the clean one only by an O atom or an added H. r²SCAN relaxed the likeliest forms, and some that were built by rule, with the charge +1, 0, −1 or −2. In each charge that it held, it also relaxed any new form among the lowest two that another learned potential found from those forms and 32 or more distortions. That search had two rounds, whose starts and forms are counted together, repeats included. The second had more and other distortions, and handed up to twice as many forms to r²SCAN. HSE06 relaxed the lowest of them and further starts, with the charge +1, 0 or −1. Each charge's lowest state was then solved again, in every functional, with a free spin and a search for lower electronic states. A charge counts only if it stays at the defect. Its periodic images are removed by this study's own solution of Komsa and Pasquarello's model, with a Gaussian charge and a fitted dipole between layers of calculated permittivity, lined up at the far atoms. As a check, HSE06 relaxed each state again in a cell of twice the area, without that search. A layer's band edges are calculated apart, in the same functional on a k-mesh, and lined up by the potential at its inner atoms. They are the bulk material's, and lack a thin layer's confinement, though a monolayer's are those of the lone sheet. A crystal's have r²SCAN's shift from spin–orbit coupling, which nothing else has, and a glass's lie in the tails of its bands. No energy has vibrations or temperature.", "known_errors": "Against 10 measured levels of dangling bonds at Si and SiC under SiO₂, HSE06 was 0.58 eV off on average (28% of the gap). That failed our check, as it did no better between like cases than predicting no change. On Si its +1/0 levels were on average 0.31 eV too low (28%), and its 0/−1 levels 0.13 eV too high (12%). On SiC those of a C adatom over a second-layer C, which may not be the measured centre, were 2.01 eV too high (62%). Against 46 measured levels of main-group defects in bulk crystals, placed in the middle of such stacks' channels, HSE06 gave a value for 43, and was 0.13 eV off on average (7% of the gap). That missed our marks, but beat predicting no change between like cases. Against 24 measured levels of transition metals placed likewise, HSE06 was 0.18 eV off on average (13% of the gap). That passed our check. Against 9 measured levels in insulators, which are less surely assigned, HSE06 gave a value for 7, and was 0.54 eV off on average (8% of the insulator's calculated gap), mostly too low. That missed our marks, but beat predicting no change between like cases. Against 36 measured valence offsets at insulators, HSE06 was 0.73 eV off on average (36% of their size), mostly too low. That missed our marks, but beat predicting no change between like cases. HSE06's isotropic hyperfine couplings were a median of 22% from 9 measured ones. That missed our marks, but beat predicting no change between like cases. This stack's HSE06 barrier for electrons from orthorhombic HfO₂ into amorphous Al₂O₃, as a mean over its interfaces, is 0.45 eV (164%) under the difference of their measured barriers on Si, and has the opposite sign, so which side's band edge is the higher is probably wrong here. A 4×4 k-mesh moved r²SCAN's formation energies of seven defects by up to 0.03 eV (about 1%) in a stack on Si that is 12 Å wide, and a Si vacancy's by 0.18 eV (about 5%) in one of 11 Å. The search for forms had one round unless the method says two, and it can miss a lower one, above all in a glass. After one round, a harder search put some charge over 0.1 eV lower in r²SCAN in 18 of 70 random defects, by 0.55 eV on average (19% of those formation energies) and up to 1.3. After two, a third round did so in 8 of 50 others, by 0.47 eV on average (23% of those formation energies) and up to 1.0. A state with fewer than two unpaired electrons had our DFT code's light search for lower electronic states, and its standard one lowered none of 180 such states. In 139 defects, VASP's r²SCAN levels on the same structures differed by 0.02 eV on average (0.8% of the first layer's HSE06 gap).", "notes": ["In charge 0 the atoms ended in different forms in HSE06 and r²SCAN, so part of their difference is one of structure.", "In HSE06's charge 0 the H is no atom or hydride, but still a proton on an anion, and each electron beyond charge +1 lies on the stack's own atoms beside it.", "In charge +1 it lies 4.1 Å into the orthorhombic HfO₂ from interface 1, orthorhombic HfO₂(100) under amorphous Al₂O₃.", "In HSE06 the valence band of amorphous Al₂O₃ reaches into the gap of orthorhombic HfO₂, to 0.57 eV, so a level or a Fermi level under that lies in that band."], "conventions": "Edges, levels and orbitals count from each functional's own valence edge of orthorhombic HfO₂, where that layer comes nearest to the defect. A formation energy has the Fermi level there, and exchanges atoms with H₂ molecules. Atoms keep their numbers in the clean stack. The near atoms' places count from the defect's centre, with z across the layers. Each is at its periodic image nearest that, so a bond may cross the cell's edge. An IAO charge is an atom's charge in our DFT code's intrinsic atomic orbitals. A distortion includes any shift of whole layers against each other, which so small a cell can exaggerate.", "band_edges_eV": {"HSE06": {"orthorhombic HfO₂": {"valence": 0.0, "conduction": 6.03}, "amorphous Al₂O₃": {"valence": 0.57, "conduction": 6.0}}, "HISS": {"orthorhombic HfO₂": {"valence": 0.0, "conduction": 6.91}, "amorphous Al₂O₃": {"valence": 0.57, "conduction": 7.08}}, "TASK": {"orthorhombic HfO₂": {"valence": 0.0, "conduction": 5.81}, "amorphous Al₂O₃": {"valence": 0.66, "conduction": 6.78}}, "r²SCAN": {"orthorhombic HfO₂": {"valence": 0.0, "conduction": 4.89}, "amorphous Al₂O₃": {"valence": 0.61, "conduction": 4.99}}, "G₀W₀ from HSE06, in the bulk crystal, on HSE06's scale, with no like correction to the defect's levels": {"known_error": "G₀W₀'s edges aren't shown to be better than the hybrids'. It has no vertex terms or vibrations, its gap of Si is 1.41 eV, or 26% over the 1.12 measured at room temperature, and a start from r²SCAN made seven crystals' gaps 6 to 15% narrower.", "orthorhombic HfO₂": {"valence": -0.82, "conduction": 6.08}}}, "lowest held charges as the Fermi level rises through the gap of orthorhombic HfO₂": {"HSE06": ["+1", "−1"], "HISS": ["+1", "−1"], "TASK": ["+1", "−1"], "r²SCAN": ["+1", "−1"]}, "charge_transition_levels": [{"charges": "+1/0", "eV": {"HSE06": 5.69, "HISS": 6.49, "TASK": 5.37, "r²SCAN": 4.75}, "against orthorhombic HfO₂": {"in the gap": ["HSE06", "HISS", "TASK", "r²SCAN"]}, "in_HSE06": {"both_charges_can_be_the_lowest": false, "mass_weighted_distortion_angstrom_root_u": 7.2, "note": "The two charges differ in their bonds, so the distortion and any relaxation energy include that rebonding, which may have a barrier.", "from the edges of orthorhombic HfO₂, eV": {"over_valence": 5.69, "under_conduction": 0.34}, "from the edges of amorphous Al₂O₃, eV": {"over_valence": 5.13, "under_conduction": 0.31}, "at the fixed atoms of charge 0": {"vertical_level_eV": 3.86, "relaxation_energy_eV": 1.84}, "eV in a cell of twice the area": 5.71}}, {"charges": "+1/−1", "eV": {"HSE06": 4.03, "HISS": 4.68, "TASK": 3.54, "r²SCAN": 3.2}, "against orthorhombic HfO₂": {"in the gap": ["HSE06", "HISS", "TASK", "r²SCAN"]}, "in_HSE06": {"both_charges_can_be_the_lowest": true, "mass_weighted_distortion_angstrom_root_u": 8.1, "note": "The two charges differ in their bonds, so the distortion and any relaxation energy include that rebonding, which may have a barrier.", "from the edges of orthorhombic HfO₂, eV": {"over_valence": 4.03, "under_conduction": 2.0}, "from the edges of amorphous Al₂O₃, eV": {"over_valence": 3.46, "under_conduction": 1.97}, "eV in a cell of twice the area": 4.02}}, {"charges": "0/−1", "eV": {"HSE06": 2.37, "HISS": 2.88, "TASK": 1.71, "r²SCAN": 1.65}, "against orthorhombic HfO₂": {"in the gap": ["HSE06", "HISS", "TASK", "r²SCAN"]}, "in_HSE06": {"both_charges_can_be_the_lowest": false, "mass_weighted_distortion_angstrom_root_u": 8.1, "note": "The two charges differ in their bonds, so the distortion and any relaxation energy include that rebonding, which may have a barrier.", "from the edges of orthorhombic HfO₂, eV": {"over_valence": 2.37, "under_conduction": 3.66}, "from the edges of amorphous Al₂O₃, eV": {"over_valence": 1.8, "under_conduction": 3.64}, "at the fixed atoms of charge 0": {"vertical_level_eV": 6.06, "relaxation_energy_eV": 3.69}, "at the fixed atoms of charge −1": {"vertical_level_eV": 0.61, "relaxation_energy_eV": 1.76}, "eV in a cell of twice the area": 2.33}}], "U = E(q+1) + E(q−1) − 2E(q), in eV, by q": {"0": {"HSE06": -3.33, "HISS": -3.61, "TASK": -3.66, "r²SCAN": -3.1}}, "charge_states": [{"charge": "+1", "formation_energy_eV": {"HSE06": -2.82, "HISS": -3.44, "r²SCAN": -1.97}, "in_HSE06": {"net_spin_moment_mu_B": 0, "atoms": [{"atom": "H286", "bonds_angstrom": {"O99": 0.966}, "iao_charge": 0.36}], "new_bonds_angstrom": {"O99–H286": 0.97}, "largest_move_of_a_host_atom_angstrom": {"within 5 Å": 0.17, "beyond": 0.09}, "included_correction_for_periodic_images_eV": 0.04, "near_atoms_angstrom": {"O53": [0.86, 0.33, -0.48], "Hf18": [-0.41, 0.13, -2.22], "Hf27": [2.0, -1.11, 0.4], "O70": [-0.68, 1.68, 1.51], "O67": [-2.18, -0.4, -0.93], "O78": [-1.05, 1.87, -1.18], "Hf22": [0.77, 2.37, 0.06], "O60": [0.32, -2.29, 0.97], "O84": [-0.27, -1.91, -1.6], "O80": [-1.8, -0.61, 1.71], "O82": [1.42, -0.02, 2.16], "Hf23": [-1.52, -2.17, 0.05], "Hf29": [-2.48, 1.16, 0.43], "Hf38": [-0.36, 0.19, 3.08], "O91": [1.36, 0.01, -3.18], "O57": [2.56, 2.29, 1.02], "H286": [-1.04, -2.12, 2.73], "O99": [-0.42, -2.05, 3.46]}}, "change of HSE06's formation energy in a cell of twice the area, eV": 0.0, "higher_forms_without_the_electronic_search": {"r²SCAN": [{"eV_higher": 0.18, "net_spin_moment_mu_B": 0, "new_bonds_angstrom": {"O60–H286": 0.97}}, {"eV_higher": 0.22, "net_spin_moment_mu_B": 0, "new_bonds_angstrom": {"O53–H286": 0.97}}, {"eV_higher": 0.33, "net_spin_moment_mu_B": 0, "new_bonds_angstrom": {"Hf32–H286": 2.2, "O60–H286": 1.0}}, {"eV_higher": 0.39, "net_spin_moment_mu_B": 0, "new_bonds_angstrom": {"Hf22–H286": 2.41, "Hf27–H286": 2.26, "O82–H286": 0.99}}]}}, {"charge": "0", "formation_energy_eV": {"HSE06": 2.87, "HISS": 3.05, "r²SCAN": 2.78}, "in_HSE06": {"net_spin_moment_mu_B": 1, "atoms": [{"atom": "H286", "bonds_angstrom": {"O53": 1.047, "Hf18": 2.314}, "bond_angles_degrees": [78.8], "iao_charge": 0.25}], "new_bonds_angstrom": {"Hf18–H286": 2.31, "O53–H286": 1.05}, "largest_move_of_a_host_atom_angstrom": {"within 5 Å": 0.22, "beyond": 0.11}, "hirshfeld_spins": {"Hf23": 0.21, "Hf29": 0.13, "O53": 0.12, "Hf18": 0.11}, "hyperfine_couplings_MHz": [{"atom": "O53", "isotope": "O-17", "isotropic": -117.4, "principal_values": [-152.8, -99.9, -99.4]}, {"atom": "H286", "isotope": "H-1", "isotropic": 59.9, "principal_values": [36.3, 38.3, 105.2]}, {"atom": "O67", "isotope": "O-17", "isotropic": -22.2, "principal_values": [-39.8, -13.5, -13.2]}, {"atom": "Hf18", "isotope": "Hf-177", "isotropic": -12.7, "principal_values": [-15.4, -14.5, -8.3]}], "localised_orbitals": [{"eV": 4.23, "spin": "up", "filling": 1.0, "share_on_the_near_atoms": 0.87, "largest_shares": {"H286": 0.26, "Hf23": 0.14, "O53": 0.1, "O67": 0.08}}, {"eV": 5.85, "spin": "down", "filling": 0.0, "share_on_the_near_atoms": 0.71, "largest_shares": {"H286": 0.16, "Hf23": 0.1, "Hf18": 0.1, "Hf29": 0.09}}], "included_correction_for_periodic_images_eV": 0.0, "near_atoms_angstrom": {"H286": [0.0, 0.0, 0.0], "O53": [0.91, 0.33, -0.4], "Hf18": [-0.5, 0.09, -2.26], "O70": [-0.64, 1.67, 1.49], "O78": [-1.0, 1.85, -1.18], "O60": [0.35, -2.25, 0.96], "Hf27": [2.12, -1.19, 0.48], "O84": [-0.32, -1.9, -1.62], "Hf23": [-1.52, -2.07, 0.08], "Hf22": [0.77, 2.46, 0.11], "O80": [-1.87, -0.57, 1.72], "O82": [1.46, -0.06, 2.18], "O67": [-2.38, -0.4, -1.05], "Hf29": [-2.43, 1.11, 0.42], "Hf38": [-0.34, 0.03, 3.1], "O91": [1.33, 0.02, -3.13], "O57": [2.56, 2.28, 1.03]}}, "change of HSE06's formation energy in a cell of twice the area, eV": 0.01, "higher_forms_without_the_electronic_search": {"r²SCAN": [{"eV_higher": 0.04, "net_spin_moment_mu_B": 1, "new_bonds_angstrom": {"Hf18–H286": 2.3, "O53–H286": 1.07}}, {"eV_higher": 0.09, "net_spin_moment_mu_B": 1, "new_bonds_angstrom": {"O53–H286": 0.98}}]}}, {"charge": "−1", "formation_energy_eV": {"HSE06": 5.24, "HISS": 5.93, "r²SCAN": 4.43}, "in_HSE06": {"net_spin_moment_mu_B": 0, "atoms": [{"atom": "H286", "bonds_angstrom": {"Hf30": 1.975, "Hf34": 1.983}, "bond_angles_degrees": [105.5], "iao_charge": -0.23}], "new_bonds_angstrom": {"Hf30–H286": 1.98, "Hf34–H286": 1.98, "Hf40–O51": 2.36}, "largest_move_of_a_host_atom_angstrom": {"within 5 Å": 0.57, "beyond": 0.11}, "localised_orbitals": [{"eV": 1.03, "spin": "both", "filling": 1.0, "share_on_the_near_atoms": 0.86, "largest_shares": {"H286": 0.37, "O51": 0.12, "O63": 0.12, "O81": 0.06}}], "included_correction_for_periodic_images_eV": 0.04, "near_atoms_angstrom": {"O53": [0.85, 0.34, -0.49], "Hf18": [-0.43, 0.13, -2.2], "Hf27": [1.99, -1.1, 0.42], "O70": [-0.68, 1.68, 1.49], "O67": [-2.21, -0.36, -0.93], "O78": [-1.04, 1.89, -1.2], "O60": [0.29, -2.26, 0.96], "Hf22": [0.74, 2.38, 0.07], "O84": [-0.32, -1.9, -1.59], "O80": [-1.9, -0.56, 1.65], "O82": [1.41, -0.04, 2.16], "Hf23": [-1.58, -2.13, 0.1], "Hf29": [-2.48, 1.24, 0.46], "Hf38": [-0.4, 0.04, 3.1], "O91": [1.35, 0.03, -3.19], "O57": [2.51, 2.27, 1.01], "H286": [-3.99, -1.47, 0.62], "Hf34": [-3.67, -1.2, 2.56], "Hf30": [-4.71, -3.3, 0.45]}}, "change of HSE06's formation energy in a cell of twice the area, eV": -0.02, "higher_forms_without_the_electronic_search": {"HSE06": [{"eV_higher": 0.17, "net_spin_moment_mu_B": 0, "new_bonds_angstrom": {"Hf22–O82": 2.41, "Hf27–H286": 2.21, "Hf32–H286": 2.01, "Hf38–H286": 2.09}}], "r²SCAN": [{"eV_higher": 0.17, "net_spin_moment_mu_B": 0, "new_bonds_angstrom": {"Hf22–O82": 2.41, "Hf27–H286": 2.19, "Hf32–H286": 2.0, "Hf38–H286": 2.09}}, {"eV_higher": 0.24, "net_spin_moment_mu_B": 0, "new_bonds_angstrom": {"Hf11–O53": 2.49, "Hf18–H286": 2.04, "Hf23–H286": 1.97, "Hf29–H286": 2.42}}, {"eV_higher": 0.32, "net_spin_moment_mu_B": 0, "new_bonds_angstrom": {"Hf27–H286": 1.93, "Hf31–H286": 2.04, "Hf37–O57": 2.63}}, {"eV_higher": 0.74, "net_spin_moment_mu_B": 0, "new_bonds_angstrom": {"Hf32–H286": 1.94, "Hf39–H286": 1.92}}]}}], "charges_tried_and_not_held": {"r²SCAN": {"−2": "an electron lay in the stack's own empty states, wholly or in part"}}, "agreement_of_the_functionals": {"formation_energies_of_one_sign": "3 of 3"}, "run_times": ["r²SCAN relaxation in our DFT code, 26 runs (285 to 286 atoms): 126 to 1,703 s each on 16 vCPUs (AMD EPYC, Intel Xeon, Intel Xeon 6975P-C).", "search of the defect's forms with the learned potential PET-MAD, 2 runs (286 atoms): 350 to 368 s each on 16 vCPUs (Intel Xeon).", "r²SCAN single point with a search for lower states in our DFT code, 4 runs (285 to 286 atoms): 285 to 476 s each on 16 vCPUs (AMD EPYC, Intel Xeon 6975P-C).", "r²SCAN rough single points on the proposed forms in our DFT code, 5 runs (286 atoms): 173 to 559 s each on 16 vCPUs (AMD EPYC, Intel Xeon).", "relaxations with a learned potential, and not DFT, 6 runs (286 atoms): 5 to 18 s each on one shared H100.", "r²SCAN relaxation in our DFT code, 4 runs (286 atoms): 15 to 24 s each on one H100.", "r²SCAN single point with a search for lower states in our DFT code, 3 runs (286 atoms): 17 to 19 s each on one H100.", "HSE06 relaxation in our DFT code (285 atoms): 463 s on 32 vCPUs (AMD EPYC).", "HSE06 single point with a search for lower states in our DFT code (285 atoms): 61 s on one H200.", "HSE06 relaxation in our DFT code, 9 runs (286 to 571 atoms): 20 to 162 s each on one H100.", "HSE06 single point with a search for lower states in our DFT code, 6 runs (286 atoms): 58 to 79 s each on one H100.", "HISS single point with a search for lower states in our DFT code, 3 runs (286 atoms): 72 to 76 s each on one H100.", "HISS single point with a search for lower states in our DFT code (285 atoms): 80 s on one H200.", "TASK single point with a search for lower states in our DFT code, 3 runs (286 atoms): 19 to 20 s each on one H100.", "TASK single point with a search for lower states in our DFT code (285 atoms): 379 s on 16 vCPUs (AMD EPYC)."]}